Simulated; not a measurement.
{"formula": "LaAl2AmO6", "space_group": "Imm2", "property": "refractive index and optical absorption", "method": {"name": "r²SCAN by independent particles, moved to HSE06's gap, without excitons, local fields, phonons or spin–orbit coupling", "program": "dft", "known_error": "In our test on PbTe, whose gap spin–orbit coupling nearly closes, this method falsely made it a solar cell of 28% efficiency."}, "notes": ["Spin–orbit coupling, which is left out, splits a partly filled f shell, and may change the gap and this spectrum markedly.", "The onsets share the error of HSE06's gap. We have no test on such magnets, and in our tests on four magnetic dioxides of actinides HSE06 missed the measured gap by 0.3 eV on average.", "Coordinates of k are in the reciprocal axes of the conventional cell.", "The remaining notes are on the crystal's structure and ground state.", "Nearly all the compounds of Am from which the hull is built are copies of like elements' compounds, so a missing competing phase is likelier than usual.", "A partly filled 5f shell has several states in r²SCAN, and a calculation can end in one that is up to 0.1 eV per atom above the lowest, with another gap and another ranking of the magnetic orders. In our tests against measurement, r²SCAN bound trivalent americium too weakly, by about 0.8 eV for each Am atom, and tetravalent by 0.4. So it can make americium divalent where it really isn't.", "The ground state's moments on americium are the spins alone, without the orbital moments that spin–orbit coupling brings. In trivalent americium, the usual kind, the orbital moment cancels the spin, so americium may really have no moment.", "r²SCAN puts the filled 5f levels of americium too high and the empty ones too low, so the real gap may be much wider than r²SCAN's, as it was by 1.5 to 2 eV in our tests of three dioxides.", "r²SCAN can choose the wrong magnetic order, or give one to a crystal that really has none."], "caution": "Some of these results are doubtful; see the notes after them.", "values": {"refractive_index_at_long_wavelengths": 2.06, "electronic_permittivity": 4.24, "refractive_index_at_589_nm": 2.14, "refractive_index_at_589_nm_by_polarisation": {"along a": 2.09, "along b": 2.23, "along c": 2.1}, "birefringence_at_long_wavelengths": 0.09, "birefringence_at_589_nm": 0.148, "abbe_number": 12, "onset_of_direct_absorption_at_1_per_μm_eV": 3.11, "onset_above_band_gap_eV": 0.46, "onset_of_direct_absorption_at_10_per_μm_eV": 3.17, "direct_absorption_at_589_nm_per_μm": 0, "efficiency_of_an_ideal_solar_cell_0.5_μm_thick_by_direct_absorption_percent": 2.8}, "structure": {"cell": {"a": 5.34, "b": 7.491, "c": 5.374}, "sites": [["La", "2a", 0, 0, 0], ["Al", "4d", 0, 0.25, 0.5001], ["Am", "2b", 0, 0.5, 0.9957], ["O", "2a", 0, 0, 0.5468], ["O", "2b", 0, 0.5, 0.4455], ["O", "8e", 0.2468, 0.2765, 0.7536]], "relaxed_in": "r²SCAN", "starting_structure": "a guess, made by putting other elements into another crystal's structure, with its cell estimated from like compounds, by learned potentials and a fit to DFT's volumes"}, "ground_state": {"method": "r²SCAN", "program": "dft", "energy_above_hull_meV_per_atom": 12, "magnetic_order": "ferromagnetic"}, "notes_on_the_results": {"notes": ["Spin–orbit coupling takes much of r²SCAN's gap, so this spectrum, which lacks it, may be far from the real one.", "Every transition is moved up by 2.71 eV, which makes the least direct gap 3.11 eV, as in HSE06. The band gap in HSE06 is 2.65 eV, and without phonons nothing is absorbed between the two.", "The transition across r²SCAN's least direct gap, at a point near k = (0.17, 1, 0), is weak: its Kane energy 2|p|²/m is 0.01 eV, as a mean over polarisations (0.00 along a, 0.04 along b and 0.00 along c). No transition at that point up to 3.0 eV higher has a mean Kane energy of 1 eV. But absorption is strong just above that gap, so the transition across the least direct gap doesn't describe the edge.", "The polarisations' onsets lie close together: their spread, from where one reaches 1 per μm to where all do, is 0.05 eV.", "Up to 10 eV, the mean ε₂, smoothed by 0.1 eV, has peaks of 4.9 at 3.4 eV, 0.50 at 5.8 eV, 0.75 at 6.9 eV and 3.9 at 9.2 eV.", "Sunlight (AM1.5G) offers 4.5 mA/cm² above the band gap of 2.65 eV, of which a film 500 nm thick on a mirror, with no reflection at its front, absorbs 1.3 by direct transitions. With only the radiative loss of a perfect absorber with that gap, a film's efficiency would be 2.8%. With so indirect a gap a real film also absorbs with a phonon's help, as silicon does, and could be far more efficient. That is as uncertain as the absorption near the edge.", "The shift exceeds the gap that it corrects, so the strength of the absorption near the edge is uncertain. Where that absorption is strong, the index is uncertain too, even at long wavelengths. In a magnet one shift for all transitions is crude, and those within an ion's own shell, which colour many such crystals, are missing. With Am, spin–orbit coupling could lower the edge by anything from almost nothing to about 1.2 eV, and no value from this spectrum is corrected for that. If p, d or f levels of Am form a band edge, spin–orbit coupling mixes them, which can brighten a weak or forbidden transition, though not one that parity forbids. r²SCAN misplaces the f levels of La and Am, so the transitions from or to them are unreliable."]}, "run_times": {"this_property": ["HSE06 single point with band energies, 2 runs (10 atoms, 4×4×4 k-mesh, bands at 2 k-points, spin-polarised): 29 s to 2.2 min each on 16 vCPUs.", "PBEsol+U single point, 2 runs (10 atoms, 3×3×3 k-mesh, spin-polarised): 9 to 15 s each on 4 vCPUs (Intel Xeon).", "PBEsol+U search for the lowest filling of the orbitals (10 atoms, 3×3×3 k-mesh, spin-polarised, light settings): 27 s on 4 vCPUs (Intel Xeon).", "r²SCAN single point with independent-particle optics, 2 runs (10 atoms, 1,024 k-points, spin-polarised): 1.9 min (1 k-point for the optics, 36 empty bands) and 9.1 min (51 empty bands, k·p interpolation between the k-points) on 16 vCPUs (Intel Xeon).", "Together these used 3.7 vCPU-hours."]}}